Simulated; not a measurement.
{"formula": "NaLaCl4", "space_group": "C2/c", "property": "electric field gradients and quadrupole couplings", "method": {"name": "r²SCAN+rVV10", "program": "dft", "known_error": "In our tests on 74 crystals, 83 quadrupole couplings of various elements lay typically 10% from the measured ones, and within 25% four times in five, though small ones can be far off."}, "notes": ["The gradients are for atoms at rest. Vzz is the tensor's principal value of largest size. A coupling is the size of eQVzz/h, for the isotope's tabulated quadrupole moment Q (Stone, IAEA, INDC(NDS)-0833, 2021). A site's number counts its element's sites in the structure's order.", "The remaining notes are on the crystal's structure and ground state.", "The gap of a halide in r²SCAN+rVV10 is typically 25 to 35% too narrow, by our tests."], "caution": "Some of these results are doubtful; see the notes after them.", "structure": {"cell": {"a": 8.745, "b": 13.458, "c": 6.764, "beta": 128.67}, "sites": [["Na", "4e", 0, 0.071, 0.25], ["La", "4e", 0, 0.6314, 0.25], ["Cl", "8f", 0.1406, 0.2095, 0.1147], ["Cl", "8f", 0.2203, 0.4634, 0.2469]], "relaxed_in": "r²SCAN+rVV10", "starting_structure": "a calculated one from the Alexandria database"}, "values": {"sites": {"Na": {"Vzz_1e21_V_per_m2": 0.35, "asymmetry": 0.96, "isotope": "23Na", "quadrupole_coupling_size_MHz": 0.875, "highest_NQR_line_MHz": 0.501}, "La": {"Vzz_1e21_V_per_m2": 4.85, "asymmetry": 0.19, "isotope": "139La", "quadrupole_coupling_size_MHz": 24.1, "highest_NQR_line_MHz": 5.15}, "Cl1": {"Vzz_1e21_V_per_m2": -4.3, "asymmetry": 0.91, "Vzz_axis": "at 66° to its shortest bond (to Na)", "isotope": "35Cl", "quadrupole_coupling_size_MHz": 8.49, "highest_NQR_line_MHz": 4.8}, "Cl2": {"Vzz_1e21_V_per_m2": 3.51, "asymmetry": 0.94, "Vzz_axis": "at 62° to its shortest bond (to Na)", "isotope": "35Cl", "quadrupole_coupling_size_MHz": 6.94, "highest_NQR_line_MHz": 3.95}}}, "ground_state": {"method": "r²SCAN+rVV10", "program": "dft", "energy_above_hull_meV_per_atom": 26, "magnetic_order": "none"}, "notes_on_the_results": {"notes": ["By Löwdin's projections, Cl1's p orbital along the axis of Vzz holds 1.90 electrons, and the two across it 1.81 each on average; Cl2's p orbital along the axis of Vzz holds 1.79 electrons, and the two across it 1.88 each on average. These counts move charge from anions to cations, so they compare only between sites with like neighbours, and to about 0.03 electron. In our tests an imbalance of under 0.2 electron followed the gradient poorly.", "Where the asymmetry is near 1, Vzz's sign and axis say little."]}, "run_times": {"this_property": ["r²SCAN+rVV10 single point with electric field gradients (12 atoms, 150 k-points): 9 s on 16 vCPUs (Intel Xeon).", "r²SCAN+rVV10 single point (12 atoms, 150 k-points): 15 s on 16 vCPUs (Intel Xeon).", "Together these used 6.4 vCPU-minutes."]}}